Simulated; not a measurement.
{"formula": "AlPu3S6", "space_group": "Cmc2_1", "property": "effective masses", "method": {"name": "r²SCAN without spin–orbit coupling or phonons, as the bare bands' conductivity masses, averaged over each edge's carriers at 300 K", "program": "The DFT code and BoltzTraP2 26.3.1"}, "notes": ["A carrier's mass is the harmonic mean over directions.", "The distance to the next band is the least at one k-point, among the states within 0.1 eV of the edge.", "The moments are held in their order, which a real crystal may have lost at 300 K. Another order, even of nearly the same energy, can halve or double a heavy mass.", "Values are capped at 50 mₑ. A heavier mass is only rough, and the interpolation's noise can make it far too light.", "In reality an actinide's 5f bands are much changed by spin–orbit coupling and by correlation, which are left out, so the figures for any edge that is made of them are only a rough guide.", "The remaining notes are on the crystal's structure and ground state.", "A partly filled 5f shell has several states in r²SCAN, and a calculation can end in one that is up to 0.1 eV per atom above the lowest, with another gap and another ranking of the magnetic orders.", "r²SCAN puts the filled 5f levels of plutonium too high and the empty ones too low, so the real gap may be much wider than r²SCAN's.", "r²SCAN can choose the wrong magnetic order, or give one to a crystal that really has none."], "caution": "Some of these results are doubtful; see the notes after them.", "structure": {"cell": {"a": 10.853, "b": 13.625, "c": 6.558}, "sites": [["Al", "4a", 0, 0.1961, 0], ["Pu", "4a", 0, 0.3937, 0.3878], ["Pu", "8b", 0.1858, 0.1013, 0.4512], ["S", "4a", 0, 0.042, 0.1311], ["S", "4a", 0, 0.214, 0.6589], ["S", "8b", 0.1601, 0.4779, 0.6698], ["S", "8b", 0.1619, 0.2631, 0.1637]], "relaxed_in": "r²SCAN", "starting_structure": "a calculated one from the Alexandria database"}, "values": {"electron_mass_mₑ": 20, "electron_masses_by_direction_mₑ": {"along c": 8.8, "along a": 29, "along b": "over 50"}, "electron_density_of_states_mass_mₑ": 8.3, "effective_density_of_conduction_states_at_300_K_per_cm3": 6e+20, "distance_to_the_next_conduction_band_of_its_spin_eV": 0.0, "hole_mass_mₑ": 28, "hole_masses_by_direction_mₑ": {"along c": 11, "along a": "over 50", "along b": "over 50"}, "hole_density_of_states_mass_mₑ": 11, "effective_density_of_valence_states_at_300_K_per_cm3": 9.4e+20, "distance_to_the_next_valence_band_of_its_spin_eV": 0.0}, "ground_state": {"method": "r²SCAN", "program": "dft", "energy_above_hull_meV_per_atom": 0, "magnetic_order": "antiferromagnetic", "kind_of_order_is_decided_in_this_method": false}, "notes_on_the_results": {"notes": ["Electrons: 8.75 mₑ along c, 29.1 along a and 330 along b, with a harmonic mean of 19.8. Their density-of-states mass, with all bands and valleys, is 8.33 mₑ. At the edge's own wavevector, the next band of its spin lies 0.08 eV higher. Among the states within 0.1 eV of the edge, that vertical distance falls to zero.", "Holes: 10.7 mₑ along c, 76 along a and 1200 along b, with a harmonic mean of 27.9. Their density-of-states mass, with all bands and valleys, is 11.2 mₑ. At the edge's own wavevector, the next band of its spin lies 0.12 eV lower. Among the states within 0.1 eV of the edge, that vertical distance falls to zero.", "The gap of these bands, 0.56 eV, is well under HSE06's, 2.46, so their edges may be other states than the real ones, or have other shapes.", "The magnetic cell is twice as large as the crystal's primitive cell. That folds the bands, so the next band can be the same one, brought from another wavevector.", "The remaining notes are on the crystal's structure and ground state.", "The ground state's moments on plutonium are the spins alone, without the orbital moments that spin–orbit coupling brings. The real moments on plutonium, and their order, may be quite different, or they may vanish.", "The ground state's band edges weren't searched for again with spin–orbit coupling, so its gap with that may be too wide."], "on_the_method": {"known_error": "We have no test on magnets or on bands as narrow as its electrons' and holes', whose masses depend strongly on the functional, and whose real carriers often hop as small polarons."}}, "run_times": {"this_property": ["r²SCAN single point with band energies, 8 runs (40 atoms, 48 k-points, spin-polarised): from 2.6 min (bands at 18 k-points) to 23 min (bands at 160 k-points) on 16 vCPUs, summing to 76 min.", "BoltzTraP2, band interpolation and Boltzmann transport (40 atoms, 48 bands, 128 irreducible k-points): 6 s on 4 vCPUs (Intel Xeon).", "Together these used 20 vCPU-hours."]}}